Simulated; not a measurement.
{"formula": "Ca2PtSi2", "space_group": "C2/m", "property": "Bader charges", "method": {"name": "r²SCAN, with Bader's analysis of the density", "program": "our DFT code", "known_error": "In our tests on over 100 crystals, our DFT code's and VASP's mean charges of an element differed by 0.01 e in the median, and by about 0.3 e at most, in perchlorates, where our DFT code's match a calculation with all the electrons."}, "notes": ["Sites are numbered by element in the order of the structure's list, and are given only where an element's atoms differ by 0.05 e or more.", "A Bader charge is not an oxidation state: in a salt it's usually smaller, and in an alloy it also counts how the atoms share the space.", "Our own script averages the atoms' charges, and gives any maximum of the density on a bond between two like atoms of a non-metal or metalloid to those atoms.", "Electrons between the atoms, as in an electride, count as an atom's unless the density has a maximum there.", "The values leave out spin–orbit coupling."], "caution": "The crystal's structure or ground state is in some doubt; see the notes after the results.", "values": {"mean_charges_e": {"Ca": 1.36, "Pt": -1.8, "Si": -0.46}, "charges_of_unlike_sites_e": {"Ca1": 1.41, "Ca2": 1.31, "Si1": -0.17, "Si2": -0.75}, "mean_basin_volumes_Å3": {"Ca": 13.7, "Pt": 30.7, "Si": 23.1}}, "structure": {"cell": {"a": 11.377, "b": 4.312, "c": 8.922, "beta": 107.79}, "sites": [["Ca", "4i", 0.1064, 0, 0.3934], ["Ca", "4i", 0.1403, 0, 0.9984], ["Pt", "4i", 0.2337, 0, 0.7352], ["Si", "4i", 0.3721, 0, 0.2857], ["Si", "4i", 0.4601, 0, 0.8487]], "relaxed_in": "r²SCAN", "starting_structure": "a calculated one from the Alexandria database"}, "ground_state": {"method": "r²SCAN", "program": "our DFT code", "energy_above_hull_meV_per_atom": 100, "magnetic_order": "none"}, "notes_on_the_results": {"notes": ["The remaining notes are on the crystal's structure and ground state.", "Another structure of this formula, one from OQMD in space group C2/m too but with its atoms arranged differently, lies 66 meV per atom below the crystal."]}, "run_times": {"this_property": ["Our DFT code, r²SCAN single point with Bader charges (10 atoms, 480 k-points): 18 s on 16 vCPUs (Intel Xeon)."]}}